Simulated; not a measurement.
{"formula": "C7H2AgI3O2", "space_group": "P2_1/c", "property": "band gap under pressure", "method": {"name": "r²SCAN+rVV10, from cells of slightly less and more volume with the shape and atoms relaxed, at 0 K", "program": "dft", "known_error": "In our tests of r²SCAN on nine mostly stiff crystals without moments, the gap's dE/d ln V was on average 1.0 eV from the measured one and its dE/dP 7 meV per GPa, though a soft crystal's error per GPa can be many times that."}, "notes": ["Its molecules, chains or layers are only weakly bound to one another, so the modulus, and any slope per GPa, is rough.", "The slopes leave out spin–orbit coupling, which can change them.", "The remaining notes are on the crystal's structure and ground state.", "r²SCAN+rVV10 puts Cu's and Ag's filled d levels too high, so such a compound's gap is typically 1 to 2 eV too narrow, and can close."], "caution": "Some of these results are doubtful; see the notes after them.", "values": {"gap_slope_with_pressure_meV_per_GPa": -48.6, "gap_slope_with_log_volume_eV": 0.68, "least_direct_gap_slope_with_log_volume_eV": 1.78, "hydrostatic_bulk_modulus_GPa": 14.0}, "structure": {"cell": {"a": 12.939, "b": 5.714, "c": 16.325, "beta": 120.77}, "sites": [["Ag", "4e", 0.0194, 0.1984, 0.0559], ["H", "4e", 0.2816, 0.104, 0.6818], ["H", "4e", 0.411, 0.2076, 0.4736], ["C", "4e", 0.1385, 0.7409, 0.1646], ["C", "4e", 0.2131, 0.6345, 0.3386], ["C", "4e", 0.2132, 0.5985, 0.2537], ["C", "4e", 0.2823, 0.0124, 0.9162], ["C", "4e", 0.2847, 0.077, 0.7487], ["C", "4e", 0.3571, 0.1816, 0.9124], ["C", "4e", 0.358, 0.2113, 0.8285], ["O", "4e", 0.0752, 0.6261, 0.0887], ["O", "4e", 0.1463, 0.5408, 0.672], ["I", "4e", 0.1061, 0.6022, 0.8474], ["I", "4e", 0.2729, 0.0112, 0.0408], ["I", "4e", 0.464, 0.0189, 0.3227]], "relaxed_in": "r²SCAN+rVV10", "starting_structure": "a measured one from the Crystallography Open Database"}, "ground_state": {"method": "r²SCAN+rVV10", "program": "dft", "energy_above_hull_meV_per_atom": 350, "band_gap_eV": 2.42, "band_gap_with_spin_orbit_eV": 2.41, "magnetic_order": "none"}, "notes_on_the_results": {"notes": ["With 2% less and more volume (steps of 0.02 in ln V), and the shape and atoms relaxed, the pressure changes by +0.31 and −0.25 GPa, which is a bulk modulus of 14.0 GPa. Each 1% of volume changes a by 0.71%, b by 0.03% and c by 0.11%, and the angles too.", "The r²SCAN+rVV10 gap changes by −13 meV when squeezed and by +14 meV when stretched, so dE/d ln V is 0.68 eV and dE/dP is −48.6 meV per GPa.", "The least direct gap changes by −34 meV when squeezed and by +37 meV when stretched, so its dE/d ln V is 1.78 eV and its dE/dP is −126.9 meV per GPa.", "A slope of under 1 eV in the volume is within the method's error, so even its sign is unsure."]}, "run_times": {"this_property": ["r²SCAN+rVV10 relaxation in a fixed cell, 9 runs (60 atoms, 40 k-points): from 36 s (1 step) to 2.4 min (7 steps) on 16 vCPUs (Intel Xeon), summing to 14 min.", "r²SCAN+rVV10 single point with band energies, 3 runs (60 atoms, 12 k-points): from 36 s to 45 s (both of those: bands at 33 k-points) on 16 vCPUs (Intel Xeon), summing to 2.0 min.", "Together these used 4.2 vCPU-hours."]}}